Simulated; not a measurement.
{"material": "amorphous Si₀.₆Nb₀.₄O₂.₂ on InP", "family": "amorphous insulators on silicon, germanium and other cubic channels", "design": {"channel": "InP", "host": "Si", "guest": "Nb", "share": 0.4, "nitrogen": 0}, "what": "one cell of amorphous Si₀.₆Nb₀.₄O₂.₂", "formula": "Nb14O77Si21", "method": "Quenched from the melt with the learned potential PET-MAD, which also gave the vibrations, and relaxed with its cell in r²SCAN (our DFT code). The gap with vibrations is from one snapshot, so its difference from the gap at rest is noisy. A gap is at Γ. It passes over one filled level for every 20 anions, and up to as many empty ones that are spread over fewer than ten atoms. The optical permittivity is from r²SCAN in VASP.", "check_against_measurements": {"summary": "This method failed its check, against internal photoemission from one group on 12 channels and photoemission from seven groups on silicon. Between channels, a change in the insulator's conduction edge over the channel's valence edge was 0.68 eV off (root mean square), where 0.5 was allowed and predicting no change gives 0.70. A change of insulator was 0.69 eV off for electrons, against 0.64, and 0.87 for holes, against 0.92. Without silica, both were about twice as far off as predicting no change. Against internal photoemission, the conduction edges of insulators other than silica lay 0.5 eV too low on silicon, on average, and 0.5 eV too high on germanium. Barriers for holes were 0.7 eV too high on average, and Al₂O₃'s and HfO₂'s on silicon 0.9 to 2.3 eV too high. Nine of the alloy channels weren't compared, SiGe among them. The channel's gap, which the barrier for electrons subtracts, is unchecked, as are the density, the permittivity and the bonds.", "properties": {}}, "caveats": ["By our own rule, a cell is partly crystallised if its cations' strongest Bragg peak is over half a perfect crystal's. Glassy ones have 0.15 to 0.4 of it, and some lie between.", "The hybrid's gaps of these glasses can miss those of real films by about 2 eV either way. Silica's is 9.9 eV against a measured 8.9 (Afanas'ev and Stesmans, 2000)."], "quench_ps": 13.8, "partly_crystallised": false, "density_g_cm3": 2.784, "optical_permittivity_zz": 2.639, "gap_ev": {"r2scan": 3.648, "hse06": 4.726, "dielectric_dependent_pbe0": 6.702, "dielectric_dependent_pbe0_with_vibrations": 6.653}, "cations": {"Nb": {"anions_around": 5.429, "median_bond_angstrom": 1.945}, "Si": {"anions_around": 4.0, "median_bond_angstrom": 1.625}}, "largest_force_left_ev_angstrom": 0.059, "structure_from_learned_potential": {"lattice_angstrom": [[12.308, 0.0, 0.0], [0.0, 12.308, 0.0], [0.0, 0.0, 12.308]], "sites_fractional": [["O", 0.963, 0.7647, 0.824], ["Nb", 0.1958, 0.2442, 0.3753], ["O", 0.4416, 0.9331, 0.6095], ["Si", 0.9786, 0.6838, 0.7201], ["O", 0.1012, 0.6484, 0.9742], ["O", 0.0474, 0.7531, 0.1505], ["O", 0.5943, 0.3734, 0.1246], ["Si", 0.7892, 0.9747, 0.4448], ["O", 0.2116, 0.2395, 0.5447], ["O", 0.9004, 0.8713, 0.051], ["Si", 0.0787, 0.653, 0.5101], ["O", 0.7579, 0.2701, 0.5864], ["O", 0.3087, 0.6645, 0.9238], ["O", 0.6655, 0.5584, 0.068], ["O", 0.0581, 0.7251, 0.6204], ["O", 0.0337, 0.7176, 0.4], ["O", 0.9938, 0.1893, 0.1415], ["O", 0.7088, 0.9795, 0.9728], ["O", 0.5956, 0.1866, 0.0316], ["Si", 0.5576, 0.4978, 0.115], ["O", 0.492, 0.0523, 0.3247], ["O", 0.1428, 0.2386, 0.9908], ["O", 0.2406, 0.7405, 0.3009], ["Si", 0.0468, 0.0119, 0.413], ["O", 0.6382, 0.6748, 0.3467], ["Si", 0.8914, 0.5258, 0.587], ["O", 0.2223, 0.6124, 0.7474], ["O", 0.0767, 0.1352, 0.3966], ["O", 0.1892, 0.2141, 0.213], ["O", 0.5469, 0.3387, 0.5893], ["O", 0.461, 0.5224, 0.0286], ["Si", 0.6519, 0.2569, 0.1309], ["Si", 0.497, 0.2235, 0.618], ["Nb", 0.4906, 0.816, 0.5423], ["O", 0.16, 0.3778, 0.3694], ["O", 0.7836, 0.2543, 0.1189], ["Si", 0.8779, 0.2019, 0.864], ["Si", 0.1228, 0.176, 0.1094], ["O", 0.4191, 0.6523, 0.3879], ["Nb", 0.5791, 0.6398, 0.722], ["Nb", 0.7421, 0.6481, 0.9736], ["O", 0.4933, 0.146, 0.5117], ["O", 0.4929, 0.0313, 0.8702], ["O", 0.0071, 0.5443, 0.5228], ["O", 0.2083, 0.6362, 0.4835], ["O", 0.7954, 0.4947, 0.5076], ["Nb", 0.9209, 0.4366, 0.8289], ["O", 0.2891, 0.9705, 0.9228], ["O", 0.62, 0.1948, 0.241], ["Si", 0.4153, 0.1151, 0.4108], ["Nb", 0.2629, 0.9497, 0.5735], ["O", 0.4238, 0.8254, 0.8383], ["O", 0.559, 0.511, 0.4476], ["O", 0.5624, 0.8539, 0.4092], ["Nb", 0.7658, 0.9096, 0.1098], ["Nb", 0.0961, 0.7892, 0.2808], ["O", 0.8703, 0.6394, 0.6569], ["Si", 0.2564, 0.2035, 0.66], ["Si", 0.8736, 0.1577, 0.1029], ["O", 0.3533, 0.2196, 0.3648], ["Nb", 0.1596, 0.5496, 0.8782], ["O", 0.3318, 0.8096, 0.4839], ["O", 0.1527, 0.0489, 0.0774], ["O", 0.6111, 0.7582, 0.6183], ["O", 0.638, 0.5253, 0.6673], ["O", 0.7671, 0.8439, 0.4409], ["O", 0.0575, 0.4338, 0.9073], ["O", 0.9072, 0.4277, 0.6768], ["O", 0.026, 0.5729, 0.7758], ["O", 0.8824, 0.1332, 0.9732], ["Si", 0.3865, 0.5551, 0.9262], ["Nb", 0.9985, 0.7681, 0.9806], ["O", 0.4591, 0.5814, 0.8176], ["O", 0.5871, 0.1593, 0.6953], ["O", 0.3831, 0.2321, 0.6795], ["O", 0.7098, 0.035, 0.3577], ["O", 0.8232, 0.3206, 0.8752], ["Si", 0.1185, 0.2023, 0.8657], ["O", 0.5188, 0.5431, 0.2312], ["Nb", 0.6623, 0.4067, 0.5041], ["Nb", 0.7305, 0.1457, 0.6507], ["O", 0.6198, 0.9999, 0.1615], ["Nb", 0.3273, 0.7245, 0.7624], ["O", 0.6674, 0.6802, 0.84], ["Si", 0.6742, 0.8, 0.3568], ["O", 0.1214, 0.9511, 0.5088], ["O", 0.8183, 0.1277, 0.7739], ["O", 0.7286, 0.8352, 0.2411], ["O", 0.7549, 0.0227, 0.5629], ["Si", 0.4123, 0.9319, 0.913], ["O", 0.3222, 0.0293, 0.4547], ["O", 0.2532, 0.8362, 0.6913], ["Si", 0.1658, 0.9924, 0.9592], ["O", 0.8855, 0.6649, 0.0197], ["O", 0.1053, 0.8767, 0.9604], ["O", 0.9176, 0.9955, 0.4311], ["O", 0.6822, 0.336, 0.387], ["O", 0.4262, 0.6934, 0.6468], ["O", 0.2889, 0.4653, 0.9129], ["O", 0.0759, 0.9372, 0.3041], ["Nb", 0.5764, 0.0373, 0.0017], ["O", 0.1138, 0.0702, 0.8666], ["O", 0.4677, 0.9252, 0.0339], ["Si", 0.2999, 0.702, 0.4138], ["O", 0.7048, 0.78, 0.0341], ["O", 0.1986, 0.2458, 0.7717], ["O", 0.824, 0.5343, 0.8764], ["Si", 0.6122, 0.0695, 0.2756], ["O", 0.8316, 0.0454, 0.1575], ["O", 0.2497, 0.0672, 0.6647], ["Si", 0.5341, 0.5923, 0.3516], ["O", 0.9981, 0.2396, 0.8224]]}, "structure_after_r2scan": {"lattice_angstrom": [[12.27, 0.187, 0.089], [0.187, 12.731, 0.126], [0.089, 0.126, 11.926]], "sites_fractional": [["O", 0.9555, 0.7565, 0.8138], ["Nb", 0.1889, 0.2288, 0.3836], ["O", 0.4453, 0.9218, 0.6099], ["Si", 0.9789, 0.6755, 0.712], ["O", 0.0977, 0.6522, 0.9733], ["O", 0.05, 0.7752, 0.1409], ["O", 0.5973, 0.3747, 0.1296], ["Si", 0.7875, 0.9697, 0.4487], ["O", 0.2092, 0.2314, 0.554], ["O", 0.8901, 0.8758, 0.0277], ["Si", 0.0843, 0.6492, 0.4995], ["O", 0.7578, 0.2622, 0.5551], ["O", 0.3081, 0.6574, 0.9374], ["O", 0.6657, 0.5604, 0.0689], ["O", 0.0592, 0.7186, 0.6111], ["O", 0.0404, 0.7178, 0.3883], ["O", 0.9838, 0.1808, 0.1532], ["O", 0.6939, 0.988, 0.9605], ["O", 0.5859, 0.192, 0.0356], ["Si", 0.5625, 0.4967, 0.1202], ["O", 0.4886, 0.0484, 0.3259], ["O", 0.1413, 0.2236, 0.0035], ["O", 0.2496, 0.7475, 0.2914], ["Si", 0.0462, 0.0077, 0.4271], ["O", 0.6466, 0.6807, 0.3407], ["Si", 0.901, 0.5192, 0.5803], ["O", 0.2247, 0.6264, 0.751], ["O", 0.0685, 0.1287, 0.4148], ["O", 0.1851, 0.1798, 0.2236], ["O", 0.5475, 0.3335, 0.5637], ["O", 0.4616, 0.5154, 0.0353], ["Si", 0.6448, 0.2562, 0.1373], ["Si", 0.5014, 0.226, 0.6114], ["Nb", 0.4875, 0.8093, 0.5345], ["O", 0.1441, 0.3553, 0.3633], ["O", 0.7763, 0.2451, 0.1238], ["Si", 0.8813, 0.2166, 0.8619], ["Si", 0.1118, 0.1562, 0.12], ["O", 0.4307, 0.668, 0.3944], ["Nb", 0.5839, 0.6314, 0.7147], ["Nb", 0.7418, 0.6529, 0.9743], ["O", 0.4935, 0.1386, 0.5153], ["O", 0.4771, 0.0334, 0.8688], ["O", 0.0162, 0.5429, 0.5117], ["O", 0.2162, 0.6346, 0.4747], ["O", 0.8053, 0.4845, 0.5026], ["Nb", 0.9299, 0.4394, 0.8351], ["O", 0.2778, 0.9758, 0.9316], ["O", 0.6126, 0.1937, 0.2514], ["Si", 0.4121, 0.1105, 0.415], ["Nb", 0.2643, 0.9501, 0.5865], ["O", 0.4156, 0.8271, 0.8602], ["O", 0.5692, 0.5261, 0.4592], ["O", 0.562, 0.8547, 0.4004], ["Nb", 0.7578, 0.9138, 0.095], ["Nb", 0.1038, 0.7993, 0.2745], ["O", 0.8739, 0.63, 0.6479], ["Si", 0.2647, 0.1977, 0.6687], ["Si", 0.8676, 0.1516, 0.1045], ["O", 0.3492, 0.2138, 0.3685], ["Nb", 0.1622, 0.5538, 0.8807], ["O", 0.3245, 0.8125, 0.4853], ["O", 0.125, 0.0326, 0.0801], ["O", 0.6124, 0.7394, 0.5989], ["O", 0.6404, 0.513, 0.6717], ["O", 0.7666, 0.844, 0.441], ["O", 0.0654, 0.4393, 0.9158], ["O", 0.9207, 0.4274, 0.6772], ["O", 0.0336, 0.57, 0.7717], ["O", 0.8816, 0.1405, 0.9693], ["Si", 0.3883, 0.5513, 0.9309], ["Nb", 0.9941, 0.7707, 0.9714], ["O", 0.4605, 0.5883, 0.8214], ["O", 0.5965, 0.1728, 0.6953], ["O", 0.3884, 0.2368, 0.6791], ["O", 0.7091, 0.032, 0.3586], ["O", 0.8247, 0.3311, 0.8775], ["Si", 0.1191, 0.2001, 0.8731], ["O", 0.524, 0.5459, 0.2384], ["Nb", 0.6693, 0.4074, 0.4909], ["Nb", 0.7375, 0.1499, 0.641], ["O", 0.6175, 0.0072, 0.1587], ["Nb", 0.3331, 0.7262, 0.7763], ["O", 0.6717, 0.6749, 0.8317], ["Si", 0.6773, 0.8026, 0.3524], ["O", 0.1198, 0.9527, 0.5298], ["O", 0.8335, 0.1501, 0.7609], ["O", 0.731, 0.8405, 0.2334], ["O", 0.7516, 0.0187, 0.5695], ["Si", 0.4021, 0.9375, 0.9229], ["O", 0.3197, 0.0285, 0.4602], ["O", 0.2568, 0.8397, 0.7038], ["Si", 0.1493, 0.9891, 0.9551], ["O", 0.8819, 0.6753, 0.0251], ["O", 0.097, 0.8765, 0.9378], ["O", 0.9168, 0.9868, 0.4378], ["O", 0.6821, 0.3663, 0.3565], ["O", 0.428, 0.697, 0.6515], ["O", 0.2942, 0.467, 0.9072], ["O", 0.0853, 0.9387, 0.316], ["Nb", 0.563, 0.0497, 0.9999], ["O", 0.1019, 0.0743, 0.8639], ["O", 0.4594, 0.9416, 0.0458], ["Si", 0.3039, 0.7095, 0.4106], ["O", 0.6975, 0.784, 0.0244], ["O", 0.2086, 0.2394, 0.7844], ["O", 0.8356, 0.539, 0.8834], ["Si", 0.6091, 0.0691, 0.2778], ["O", 0.8282, 0.0383, 0.1497], ["O", 0.2646, 0.066, 0.6776], ["Si", 0.5447, 0.6017, 0.3554], ["O", 0.0043, 0.2548, 0.8295]]}, "run_times": ["r²SCAN and HSE06 on the channel's crystal in our DFT code (8 atoms): 28 s on 16 vCPUs (AMD EPYC).", "melt, quench and vibrations of the glass with PET-MAD, 6 runs (112 atoms): 2,250 to 2,415 s each on 4 vCPUs (AMD EPYC).", "r²SCAN relaxation of the glass in our DFT code, 6 runs (112 atoms): 151 to 645 s each on 16 vCPUs (AMD EPYC, Intel Xeon).", "levels of the glass in our DFT code, once with HSE06 and twice with dielectric-dependent PBE0, 6 runs (112 atoms): 336 to 1,456 s each on 16 vCPUs (AMD EPYC, Intel Xeon).", "melt and quench of the insulator on the channel with PET-MAD, 10 runs (244 atoms): 510 to 2,086 s each on 16 vCPUs (AMD EPYC, Intel Xeon).", "r²SCAN relaxation of the stack in our DFT code, 10 runs (244 atoms): 252 to 697 s each on 16 vCPUs (AMD EPYC, Intel Xeon)."]}